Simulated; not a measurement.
{"title": "Electromigration: the electrons' wind on dissolved W as it jumps into a vacancy of Ru", "method": "Plane-wave PAW DFT, at 570 eV with a Fermi–Dirac smearing of 0.1 eV and no spin–orbit coupling, in a cell of 72 sites at the cold lattice. r²SCAN relaxed this named jump's ends, from shaken starts, and its path, by a nudged elastic band of five images, and searched its start and top for lower electronic states. Other routes through the crystal weren't searched here. On a spline through that band, and with no further relaxation, 9 images (half of them by symmetry) gave self-consistent Hamiltonians on 6×6×6 k-points, which the program projected on s, p and d orbitals on 2×2×2. The highest energy is that of a parabola through the top three. The wind is from our own script, and not from that program. It sets each Hamiltonian into the infinite crystal, solves for the scattered waves at the Fermi level (broadened by 0.06 eV) to all orders, fills them as a current would with one relaxation time for all, and sums their work on the atom and its yielding neighbours. Between images it interpolates the Hamiltonians by a cubic, and takes more points of that wherever the force peaks. PBEsol, RPBE and LAK take the same path, scaled to each one's own volume of the crystal, and start from the same spin state. This is a jump in the bulk, whereas atoms in a thin line mostly move along its boundaries and faces. LAK's energies aren't given.", "our tests": "From cells of 64 sites to ones of 108 or 125, r²SCAN's K changed by 1 to 11% for the own atoms of Al, Cu and Mo, by 9 µΩ·cm (over half of a value near zero) for Rh's, and by 40% for Ni in NiAl. From about 100 sites to twice as many, it changed by 7% for that jump and by 4% for one of Al in CuAl2. Twice as many images changed it by 2% or less for Mn in Cu and Nb in Al3Nb, by 3 and 12 µΩ·cm (17% and nearly all, of values near zero) for Ir in IrAl and Rh in RhSi, and by 6 to 48% for Co in Cu, Rh, Ir, W and Co2Si, whose electronic state seems to switch on the way. A band of 11 images changed it by at most 5% in five crooked jumps, and twice the broadening raised Mo's by 11%. On unrelaxed jumps in PBEsol, a rough second route through the program's own linear response gave the force at the top within about 15% in Cu and Al and 35% in Mo. The single relaxation time is untested, and matters most where electrons and holes nearly cancel.", "lab check": "This method missed its lab check. Against 14 firmly measured effective charges times resistivities, nearly all in noble or simple metals, the main method had the wrong sign in 1 (sodium, whose cold cell distorted), and erred by a factor of 1.7 on average, with a wrong sign counted as tenfold. Against 14 less certain ones it had the wrong sign in 4, and the factor was 3.3. In transition metals its sign was wrong in 3 of 4. Most measurements include the direct force, and laboratories differ severalfold. We found none for Ru, Mo, Rh, Ir, W or a compound.", "host": {"formula": "Ru", "structure": "hcp", "space group": "P6_3/mmc (194)", "a, b and c in r²SCAN, Å": [2.705, 2.705, 4.264]}, "jump": {"sites": "from the Ru site to another", "length, Å": 2.64, "in units of a, b and c": [0.33, 0.67, 0.5], "its path, in r²SCAN": "With its copies this jump leads through the whole crystal."}, "result": {"about": "K is the current's work over the whole jump, divided by the jump's length, the charge e and the current density. It's negative where the atom is pushed along the electrons' flow, towards the anode, and K over the metal's resistivity is the wind's part of this jump's effective charge Z*. The field's direct force isn't in it. An element's measured Z* combines all the jumps that carry it through the crystal, and a solute's also has the flow of vacancies around it.", "the wind's coefficient K, in µΩ·cm, for a current along the jump": {"r²SCAN": 150, "PBEsol": 139, "RPBE": 147, "LAK": 165}, "K with the Fermi level 0.05 eV lower and higher, in r²SCAN": [147, 153], "direction": "As calculated, with the current along the jump, the wind pushes it against the electrons' flow in each method, and their range is 17% of their mean. K's real sign may be the opposite, since this method often had the wrong sign against the few, uncertain measurements in transition metals.", "K for other currents, over the jump's length in their direction, in r²SCAN": {"along c": 149, "across c": 153}, "the size of its mean force at 10 MA/cm², in r²SCAN, eV/µm": 0.15, "the highest energy over the start, with no current, eV": {"r²SCAN": 1.85, "PBEsol": 1.86, "RPBE": 1.72}, "rates": {"about": "The common logarithm of (kT/h) exp(−E/kT), per second, for this jump once the vacancy is there, with the highest energy as E. The prefactor is assumed, so it may be a power of ten or two off. In our tests, larger cells changed such barriers by up to 7%, or by up to about 2.5 powers of ten at 105 °C.", "105 °C": {"r²SCAN": -11.8, "PBEsol": -11.9, "RPBE": -10.0}, "400 °C": {"r²SCAN": -0.7, "PBEsol": -0.8, "RPBE": 0.3}}}, "along the path, in r²SCAN": {"the atom's progress along the jump at each image, Å": [0.08, 0.36, 0.67, 0.99, 1.32, 1.65, 1.97, 2.28, 2.57], "energy at each image, eV": [0.0, 0.26, 0.87, 1.53, 1.85, 1.53, 0.87, 0.26, 0.0], "K in each stretch between images, µΩ·cm": [147, 129, 133, 225, 226, 132, 130, 147], "its nearest atoms in r²SCAN, Å": {"at the start": ["2 Ru at 2.63", "2 Ru at 2.64", "1 Ru at 2.68", "2 Ru at 2.69", "2 Ru at 2.71", "2 Ru at 2.76"], "at the top": ["4 Ru at 2.46"]}, "the whole defect's resistivity, µΩ·cm per at.%": {"by our script, with Ziman's formula, along the jump": {"at the start": 7.49, "at the middle image": 11.2}, "at the start, as a mean over directions": {"by that formula": 8.19, "by the program's own solver, in r²SCAN": 7.83}}}, "series": ["The electrons' wind on dissolved W in conductors for wiring", "The electrons' wind on atoms that jump 2.64 Å into a vacancy of Ru"], "structures, in r²SCAN": {"crystal": {"primitive vectors, Å": [[2.7045, 0.0, 0.0], [-1.3523, 2.3422, 0.0], [0.0, 0.0, 4.2635]], "atoms, Å": ["Ru 0 1.5615 1.0659", "Ru 1.3523 0.7807 3.1976"], "supercell, in primitive vectors": [[2, 4, 0], [-4, -2, 0], [0, 0, 3]]}, "the jump's two sites, Å": [[0.0, 1.5615, 1.0659], [0.0, 3.1229, 3.1976]], "the atom and its nearest at the start, from its first site": ["W 0 0.054 0.055", "Ru -1.358 -0.781 2.146", "Ru 1.357 -0.781 2.146", "Ru 1.333 2.329 0.005", "Ru -1.333 2.329 0.006", "Ru 0 1.57 -2.156", "Ru -1.346 -0.778 -2.117", "Ru 1.346 -0.778 -2.117", "Ru -2.713 0.017 0.008", "Ru 2.713 0.017 0.008", "Ru 1.347 -2.352 0.003", "Ru -1.347 -2.352 0.003", "Ru 2.69 1.558 2.137", "Ru -2.69 1.558 2.137", "Ru -2.698 1.567 -2.118", "Ru 2.698 1.567 -2.118", "Ru 0 -3.12 2.137", "Ru 0 -3.123 -2.121", "Ru 0 0.029 4.266", "Ru 0 0 -4.251"], "the atom and its nearest at the top, from its first site": ["W 0 0.781 1.066", "Ru 1.419 2.428 -0.08", "Ru -1.419 -0.867 2.211", "Ru 1.419 -0.867 2.211", "Ru -1.42 2.428 -0.08", "Ru 2.667 1.545 2.129", "Ru -2.667 0.017 0.003", "Ru -2.667 1.545 2.129", "Ru 2.667 0.017 0.003", "Ru 0 0.015 4.244", "Ru 0 1.546 -2.112", "Ru 1.343 -2.332 0.002", "Ru -1.343 3.893 2.13", "Ru 1.343 3.893 2.13", "Ru -1.343 -2.332 0.002", "Ru 1.32 2.315 4.253", "Ru -1.32 2.315 4.253", "Ru -1.32 -0.754 -2.121", "Ru 1.32 -0.754 -2.121", "Ru 0 4.694 0.002", "Ru 0 -3.133 2.13"]}, "run_times": ["r²SCAN relaxation of the perfect crystal (2 atoms): 9 s on 8 vCPUs (AMD EPYC).", "r²SCAN relaxations and nudged elastic band in the DFT code (71 atoms): 4,617 s on 16 vCPUs (AMD EPYC).", "r²SCAN single points along a jump, with their models in local orbitals, in the DFT code (71 atoms): 2,273 s on 16 vCPUs (Intel Xeon).", "PBEsol stresses of the perfect crystal, for its volume, in the DFT code (2 atoms): 14 s on 8 vCPUs (AMD EPYC).", "PBEsol single points along a jump, with their models in local orbitals, in the DFT code (71 atoms): 1,787 s on 16 vCPUs (Intel Xeon).", "RPBE stresses of the perfect crystal, for its volume, in the DFT code (2 atoms): 15 s on 8 vCPUs (AMD EPYC).", "RPBE single points along a jump, with their models in local orbitals, in the DFT code (71 atoms): 2,815 s on 16 vCPUs (Intel Xeon).", "LAK stresses of the perfect crystal, for its volume, in the DFT code (2 atoms): 19 s on 8 vCPUs (AMD EPYC).", "LAK single points along a jump, with their models in local orbitals, in the DFT code (71 atoms): 2,233 s on 16 vCPUs (Intel Xeon).", "r²SCAN residual resistivity in the DFT code (71 atoms): 465 s on 16 vCPUs (AMD EPYC)."]}